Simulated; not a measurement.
{"formula": "K3V2Cl9", "space_group": "P6_3/mmc", "property": "magnetic ordering temperature, exchange couplings and magnons", "method": {"name": "r²SCAN+U+rVV10 (U = 1 eV on V) fit to collinear orders' energies, with a classical Monte Carlo", "program": "The DFT code and UppASD 6.0.2", "known_error": "On oxides and fluorides with a U it was mostly too low, and came within a quarter of the measured ordering temperature for 7 of 9 in our first test but only 1 of 11 in a second, where it gave 0.1 to 2 times the measured one, and it was far too high for a ferromagnetic iodide."}, "notes": ["These values belong to the calculated collinear order, which may well not be the real one, and another order would have others.", "The couplings are from the energies of collinear orders, with the relaxed crystal held. 8 runs were made, in cells of up to 56 atoms. The k-meshes have 16 to 50 points.", "The model leaves out anisotropy, which can hold a collinear order against a small gain.", "The Curie–Weiss temperature is much rougher than an ordering temperature, and can have the wrong sign where couplings compete.", "A coupling's neighbours are the number of such pairs that an atom of its first site has, on average.", "With the same couplings, quantum spins S would have mean-field and Curie–Weiss temperatures (S + 1)/S times as large as these classical ones.", "With a U the couplings and magnons may still be too strong. Classical spins order too low, which can hide that in the temperature.", "The remaining notes are on the crystal's structure and ground state.", "In our tests on five chlorides and bromides, the gap in r²SCAN with a U was up to 1.5 eV too narrow.", "r²SCAN+U+rVV10 can choose the wrong magnetic order, or give one to a crystal that really has none."], "caution": "Some of these results are doubtful; see the notes after them.", "structure": {"cell": {"a": 6.85, "c": 17.344}, "sites": [["K", "2b", 0, 0, 0.25], ["K", "4f", "1/3", "2/3", 0.0698], ["V", "4f", "1/3", "2/3", 0.6564], ["Cl", "6h", 0.5074, 0.0148, 0.25], ["Cl", "12k", 0.1685, 0.337, 0.5873]], "relaxed_in": "r²SCAN+U+rVV10 (U = 1 eV on V)", "starting_structure": "a guess, made by putting other elements into another crystal's structure, and relaxing or resizing it with learned potentials"}, "values": {"curie_temperature_K": null, "mean_field_temperature_K": null, "curie_weiss_temperature_K": 1.3, "model_keeps_the_order": false, "magnon_bandwidth_meV": null, "mean_spins_with_what_they_induce_μB": {"V": 2.0}, "chief_couplings": [{"pair": "V–V", "distance_Å": 3.25, "neighbours": 1, "J_meV": 0.61}, {"pair": "V–V", "distance_Å": 6.71, "neighbours": 3, "J_meV": 0.17}, {"pair": "V–V", "distance_Å": 6.85, "neighbours": 6, "J_meV": -0.13}]}, "ground_state": {"method": "r²SCAN+U+rVV10", "program": "dft", "energy_above_hull_meV_per_atom": 3, "magnetic_order": "ferromagnetic", "kind_of_order_is_decided_in_this_method": false}, "notes_on_the_results": {"notes": ["Some of its fitted couplings may be false, so none of these values can be relied on.", "They are fitted to E = −Σ J e·e over pairs of unit vectors, so a positive J favours parallel spins. There are 3 couplings, out to 6.8 Å, which take in those of longer bonds. The fit misses the energies by 0.02 meV per spin, where those energies span 1.3 meV per spin. So large a misfit could hide weak couplings that matter, so the results are rough. One of the orders lies 0.15 meV per spin below the calculated order.", "All of one atom's couplings add up to: V +0.34 meV.", "Cooled in UppASD, the model ends in a spiral or canted state, 0.36 meV per spin below this order. That gain is 68.4% of the cooled state's energy. In that state the V–V pairs at 6.71 Å that are parallel in this order have a mean cosine of +0.22, and the V–V pairs at 6.85 Å that are parallel in this order have a mean cosine of −0.43.", "In a classical Monte Carlo (UppASD) the cooled state orders at 0.97 K, against 4.1 K in mean field. Since that state isn't the collinear order that was calculated, neither of its temperatures is given as a value. In one direction the order has next to no stiffness, so the Monte Carlo's figure depends much on the shape of the sample that was simulated, and isn't given as a value.", "The fit has strong couplings of opposite signs at about 6.8 Å. They may stand in for a longer bond that it lacks, in which case its ordering temperature and magnons may be far off.", "The remaining notes are on the crystal's structure and ground state.", "The magnetic order is undecided, since the lowest states are too close to rank with confidence.", "The gap depends on the order: in r²SCAN+U+rVV10 and on the same k-points, another state, with opposed spins and no net moment, has a gap that is 0.22 eV wider."]}, "run_times": {"this_property": ["r²SCAN+U+rVV10 single point, 8 runs (spin-polarised): from 17 s (28 atoms, 50 k-points) to 92 s (56 atoms, 16 k-points) on 16 vCPUs (Intel Xeon), summing to 5.9 min.", "UppASD, classical Heisenberg Monte Carlo temperature scan with the model's ground state (4 spins and 20 couplings per cell, supercells of some thousands of spins): 26 s on 16 vCPUs (AMD EPYC).", "Together these used 1.7 vCPU-hours."]}}